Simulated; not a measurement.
{"what": "Modifying a surface, as before an etch: added F, on bare TiN(100)", "coverage": "6 F atoms in the cell, which is 8.4 per nm², or 3/4 for each (1×1) cell of the unreconstructed face", "series": "The coverage changes, through 1, 2, 4, 6, 8, 12 and 16 in the cell.", "method": "Plane-wave PAW DFT in our DFT code, with a smooth cutoff centred on 570 eV, a shifted 4×4 mesh, a dipole correction, and Gaussian smearing of 0.2 eV, extrapolated to zero. Slabs and gases were relaxed in r²SCAN+rVV10. RPBE and rev-vdW-DF2 are single points on the r²SCAN+rVV10 structures and lattice, and of those only rev-vdW-DF2 has dispersion. The cell keeps the untreated lattice, so a modified layer can be strained. Energies have no zero-point, thermal or spin–orbit terms, and none is a barrier. Each slab's energy had a search for lower electronic states, spin-polarised ones included. Each gas is the lowest of a few shapes, in each functional's own lowest spin, which needn't be the measured ground state.", "starting_surface": "Ti₃₂N₃₂, over 71.4 Å². The slab was cut from the bulk crystal, with 4 atomic layers. The lowest 2 are held at the bulk's places.", "search": "Basin hopping with short anneals, on the learned potentials PET-MAD-XS and PET-MAD-S (1.6), which have no spin, tried 6,293 structures, with the added atoms on the surface, in its bonds and beneath it. From the lowest, 400 more were tried on another learned potential. The lowest structures with other added elements were also tried here, first on a learned potential. The surface's own atoms could move, but none was added or lost. A structure didn't count if a molecule had come off, if two like added atoms had bonded, if one lay among the held atoms, or if it stood over 6 Å above the starting top. DFT calculated 18 of them and relaxed 4, with PET-MAD-S choosing the optimiser's steps. DFT ranked them without spin, apart from the few that had a search for lower states, and then tried 14 of the others again with spin. The lowest in this cell needn't be the real surface's form, nor one that it can reach.", "known_errors": "This surface's values haven't been checked against measurements. On elemental metals, r²SCAN+rVV10 overbound 14 measured adatoms by a mean 12% of their bonds (0.41 eV), and RPBE erred by 5%. Against nine measured enthalpies of reactions among main-group gases, the bare electronic energies were off by a mean 2% (0.16 eV) in r²SCAN+rVV10, 8% in RPBE, 5% in rev-vdW-DF2 and 2% in HSE06. Against four of tungsten's fluorides, which also lack spin–orbit coupling, r²SCAN+rVV10 overbound by a mean 7% (0.9 eV). Removal energies haven't been checked against measurements, and aren't etch rates. They can jump by several eV between coverages, with how well the hole heals. Of about 1,600 whose remaining atoms another calculation also reached, a fifth were over 10% lower with the rest in its lowest known form. RPBE's removal energies can be far below the others'. In one test each on Si, TiN and HfO₂, relaxing the slabs in RPBE at its own volume raised them by 1, 5 and 19% (up to 0.65 eV), which closed under a fifth of that difference. A second search, twice as hard and from another seed, ended over 0.05 eV a cell above or below the first in 3 of 78 plain overlayers, and in 33 of 76 rebuilt layers. Those 33 differed by a median 3% of the mean reaction energy (0.04 eV), and four by over 10%. On the same structures and one k-point, VASP differed from our DFT code by a mean 0.7% in both 173 reaction energies (0.01 eV) and 100 removal energies (0.03 eV). We relaxed six structures on this face again in r²SCAN+rVV10, on a slab with two more free layers. That raised their mean reaction energies by 1 to 5% (0.05 to 0.13 eV), and moved their changes of the work function by at most 4%.", "lowest_structure_in_r²SCAN+rVV10": "The added atoms lie on the surface, and break none of its back bonds.", "reaction_energies_eV (negative is downhill)": [{"reaction": "1/2 F₂(g) → F(surface)", "mean_from_the_starting_surface": {"r²SCAN+rVV10": -4.39, "RPBE": -3.83, "rev-vdW-DF2": -4.06}, "methods_on_its_sign": "they agree", "mean_from_4_to_6_in_the_cell": {"r²SCAN+rVV10": -4.09, "RPBE": -3.47, "rev-vdW-DF2": -3.78}}, {"reaction": "F(g) → F(surface)", "mean_from_the_starting_surface": {"r²SCAN+rVV10": -5.25, "RPBE": -4.81, "rev-vdW-DF2": -5.24}, "methods_on_its_sign": "they agree"}, {"reaction": "HF(g) → F(surface) + 1/2 H₂(g)", "mean_from_the_starting_surface": {"r²SCAN+rVV10": -1.57, "RPBE": -1.13, "rev-vdW-DF2": -1.35}, "methods_on_its_sign": "they agree"}], "taking_off_an_atom": {"about": "The energy to take one atom of the surface into the gas, alone or with ligands from within 5 Å. PET-MAD-S ranked up to 12 unlike atoms that have enough within that reach, mostly with only their own and the nearest others, and DFT relaxed what the easiest of those left behind. That had no further search, so each value is an upper bound on its reaction's energy in this cell. A lone atom was taken from a modified site. Bonds and moves are net changes, since a like atom can drop into the hole. Only these products were tried.", "from_this_surface": [{"leaves_as": "TiF(g)", "its_unpaired_electrons_in_r²SCAN+rVV10": 3, "energy_eV": {"r²SCAN+rVV10": 7.48, "RPBE": 6.31, "rev-vdW-DF2": 7.71}, "methods_on_the_sign": "they agree", "bonds_cut": {"Ti–N": 5}, "its_ligands": "It had 1 of its 1 ligand already.", "atoms_tried": 3, "largest_move_of_the_rest_Å": 0.12}, {"leaves_as": "TiF₄(g)", "its_unpaired_electrons_in_r²SCAN+rVV10": 0, "energy_eV": {"r²SCAN+rVV10": 3.74, "RPBE": 1.7, "rev-vdW-DF2": 3.19}, "methods_on_the_sign": "they agree", "bonds_cut": {"Ti–F": 3, "Ti–N": 5}, "its_ligands": "It had 1 of its 4 ligands, and took 3 from other atoms.", "atoms_tried": 3, "largest_move_of_the_rest_Å": 0.35}, {"leaves_as": "NF₃(g)", "its_unpaired_electrons_in_r²SCAN+rVV10": 0, "energy_eV": {"r²SCAN+rVV10": 13.77, "RPBE": 11.48, "rev-vdW-DF2": 12.54}, "methods_on_the_sign": "they agree", "bonds_cut": {"Ti–F": 3, "Ti–N": 5}, "net_bonds_gained_by_the_rest": {"Ti–F": 1}, "its_ligands": "It had none of its 3 ligands, and took 3 from other atoms.", "atoms_tried": 3, "largest_move_of_the_rest_Å": 1.78, "with_the_rest_in_its_lowest_known_form": {"about": "Another calculation reached a lower structure of the remaining atoms, as the surface with N replaced by 3 F (1 in the cell). Getting there from this one may take several hops, which weren't calculated.", "energy_eV": {"r²SCAN+rVV10": 13.28, "RPBE": 11.33, "rev-vdW-DF2": 12.1}}}], "from_the_starting_surface": [{"leaves_as": "Ti(g)", "its_unpaired_electrons_in_r²SCAN+rVV10": 4, "energy_eV": {"r²SCAN+rVV10": 8.52, "RPBE": 8.07, "rev-vdW-DF2": 9.17}, "methods_on_the_sign": "they agree", "bonds_cut": {"Ti–N": 5}, "atoms_tried": 1, "largest_move_of_the_rest_Å": 0.13}]}, "the_modified_layer": {"about": "All in r²SCAN+rVV10, as means over each group. For the surface's own atoms, two numbers are the values before and after the modification. Bonds are judged by distance. A back bond joins two of the starting surface's atoms, other than H and terminal groups, and counts as broken once it's 25% longer or another atom has gone into it. ICOHP (more negative for a stronger covalent bond, and not a bond energy) and the bond order ICOBI come from our DFT code's own, still provisional projection, and compare only between bonds of the same elements. Bader's charges are left out where their basins are in doubt. Löwdin's depend on the projection, and show only trends.", "added_atoms": [{"atoms": "6 F, bonded to 1 Ti", "height_over_those_Å": 1.75, "Bader_charge_e": -0.59, "Löwdin_charge_e": -0.35, "F–Ti": {"length_Å": 1.751, "ICOHP_eV": -6.66, "ICOBI": 0.98}}], "lowest_and_highest_added_atom_over_the_starting_top_Å": [1.92, 1.93], "mean_distance_to_the_nearest_like_added_atom_Å": {"F": 3.04}, "the_surface's_atoms": [{"atoms": "6 Ti, bonded to 1 F of the added atoms", "rise_Å": 0.33, "Bader_charge_e": [1.84, 2.1], "change_of_Löwdin_charge_e": 0.25, "back_bonds_an_atom": {"before": 5.0, "kept": 5.0}, "kept_back_bonds": {"to": "N", "length_Å": [2.092, 2.167], "ICOHP_eV": [-3.52, -2.92], "ICOBI": [0.578, 0.462]}}], "broken_back_bonds_in_the_cell": 0}, "levels_eV": {"work_function_before_and_after": {"r²SCAN+rVV10": [2.8, 6.61], "RPBE": [2.63, 6.32], "rev-vdW-DF2": [3.19, 6.7]}, "its_change": {"r²SCAN+rVV10": 3.81, "RPBE": 3.69, "rev-vdW-DF2": 3.51}}, "other_structures": {"others_that_r²SCAN+rVV10_relaxed_to_within_0.01_to_0.2_eV_a_cell": 2, "some_with_other_sites_or_bonds (which needn't be the next lowest)": [{"r²SCAN+rVV10_energy_above_this_one_eV_a_cell": 0.41, "added_atoms": "4 F bonded to 2 Ti; 2 F bonded to 1 Ti. Broken bonds of the surface's own: 5. New ones: 1."}]}, "structure": {"about": "Relaxed in r²SCAN+rVV10, in Cartesian Å, and without its 32 deepest atoms.", "cell": [[8.449, 0.0, 0.0], [0.0, 8.449, 0.0], [0.0, 0.0, 26.0]], "added": ["F 2.11 6.41 10.31", "F 6.34 2.04 10.31", "F 6.34 6.41 10.31", "F 2.11 2.04 10.31", "F 4.22 4.22 10.30", "F 8.45 4.22 10.30"], "others": ["Ti 6.34 6.35 8.56", "Ti 2.11 6.34 8.56", "Ti 6.34 2.10 8.56", "Ti 2.11 2.10 8.56", "Ti 4.23 4.23 8.55", "Ti 8.45 4.22 8.55", "N 6.34 0.00 8.29", "N 2.11 0.00 8.29", "N 4.22 6.35 8.28", "N 8.45 6.35 8.28", "N 4.22 2.10 8.28", "N 8.45 2.10 8.28", "N 6.34 4.22 8.28", "N 2.11 4.22 8.28", "Ti 4.22 8.45 8.21", "Ti 0.00 0.00 8.21", "N 8.45 4.22 6.26", "N 4.22 4.22 6.26", "N 2.11 6.34 6.25", "N 2.11 2.11 6.25", "N 6.34 6.34 6.25", "N 6.34 2.11 6.25", "N 0.00 0.00 6.25", "N 4.22 8.45 6.25", "Ti 2.11 4.22 6.23", "Ti 6.34 4.22 6.23", "Ti 2.11 0.00 6.21", "Ti 6.34 0.00 6.21", "Ti 4.22 2.15 6.21", "Ti 0.00 2.15 6.21", "Ti 0.00 6.29 6.21", "Ti 4.22 6.29 6.21"]}, "run_times": ["r²SCAN+rVV10 relaxation of the starting surface in our DFT code, with other functionals' single points (64 atoms): 906 s on 16 vCPUs (AMD EPYC).", "r²SCAN+rVV10 relaxations of a gas in our DFT code, with other functionals' single points, 8 runs (1 to 5 atoms): 29 to 1,892 s each on 8 vCPUs (AMD EPYC).", "relaxations with the treatment undone, on the learned potential PET-MAD-S (1.6): 21 s on 32 vCPUs (AMD EPYC).", "r²SCAN+rVV10 relaxations of the surfaces that products leave behind, in our DFT code, with other functionals' single points, 2 runs (63 to 66 atoms): 399 to 1,765 s each on 32 vCPUs (AMD EPYC).", "basin hopping on the learned potentials PET-MAD-XS and PET-MAD-S (1.6), 2 runs (70 atoms): 1,127 to 1,190 s each on 16 vCPUs (AMD EPYC).", "random changes to structures, with no calculation, 2 runs: 7 s each on 4 vCPUs (AMD EPYC).", "relaxations with a learned potential, and not DFT, 3 runs (70 atoms): 1 to 24 s each on one shared H100.", "r²SCAN+rVV10 relaxations of a coverage's candidates in our DFT code, with other functionals' single points, 2 runs (70 atoms): 1,831 to 1,852 s each on 32 vCPUs (AMD EPYC).", "a look for atoms to remove, on the learned potential PET-MAD-S (1.6): 13 s on 32 vCPUs (AMD EPYC 9755)."]}